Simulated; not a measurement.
{"material": "amorphous Si₀.₈Hf₀.₂O₂ on InAs", "family": "amorphous insulators on silicon, germanium and other cubic channels", "design": {"channel": "InAs", "host": "Si", "guest": "Hf", "share": 0.2, "nitrogen": 0}, "what": "one periodic stack of amorphous Si₀.₈Hf₀.₂O₂ and InAs(001), with two interfaces", "formula": "Hf11In48As40O122Si44", "method": "A stack is periodic, with two abrupt interfaces on InAs(001), and has no native oxide, interlayer, hydrogen or fixed charge. Both of the channel's faces end in In. The insulator has just enough extra anions to take the electrons of the faces' cut bonds. The insulator was melted and quenched between the faces by the learned potential PET-MAD, with every mass set to 25 u, under restraints that keep the channel whole, its back bonds free of anions, the anions apart and the film unpolarised. Then r²SCAN relaxed it for up to about eight steps at one k-point, with the channel's inner planes held, and lined up the two sides by the potentials at their atoms. The insulator's edges are medians over 6 cells of the glass alone, which PET-MAD quenched and r²SCAN relaxed. They are from PBE0 with 1/ε∞ of exact exchange, in one snapshot of PET-MAD's zero-point and 300 K vibrations. The channel's edges are HSE06's at r²SCAN's lattice, with the valence edge raised as spin–orbit coupling raises r²SCAN's. The code is our DFT code, but for the channel's lattice and spin–orbit shift and the glass's ε∞, which are VASP's.", "check_against_measurements": {"summary": "This method failed its check, against internal photoemission from one group on 12 channels and photoemission from seven groups on silicon. Between channels, a change in the insulator's conduction edge over the channel's valence edge was 0.68 eV off (root mean square), where 0.5 was allowed and predicting no change gives 0.70. A change of insulator was 0.69 eV off for electrons, against 0.64, and 0.87 for holes, against 0.92. Without silica, both were about twice as far off as predicting no change. Against internal photoemission, the conduction edges of insulators other than silica lay 0.5 eV too low on silicon, on average, and 0.5 eV too high on germanium. Barriers for holes were 0.7 eV too high on average, and Al₂O₃'s and HfO₂'s on silicon 0.9 to 2.3 eV too high. Nine of the alloy channels weren't compared, SiGe among them. The channel's gap, which the barrier for electrons subtracts, is unchecked, as are the density, the permittivity and the bonds.", "properties": {}}, "caveats": ["The potential feels no long-range field, and it sets where the ions near the interface end up, and so the interface's dipole. Melting eight pairs again in r²SCAN moved their mean barriers by up to 0.7 eV, and the standard errors leave that out.", "A stack has a gap if r²SCAN gives it over 0.3 eV at its one k-point. The others are averaged in, and the mean is unsound if they are the majority.", "By our own rule, a cell is partly crystallised if its cations' strongest Bragg peak is over half a perfect crystal's. Glassy ones have 0.15 to 0.4 of it, and some lie between.", "The hybrid's gaps of these glasses can miss those of real films by about 2 eV either way. Silica's is 9.9 eV against a measured 8.9 (Afanas'ev and Stesmans, 2000)."], "this_stack": {"electron_barrier_ev": 4.351, "hole_barrier_ev": 4.369, "r2scan_gap_at_one_k_point_ev": 1.217}, "mean_of_all_stacks": {"electron_barrier_ev": 4.952, "hole_barrier_ev": 3.768, "percent_with_a_gap": 100.0}, "partly_crystallised": false, "strongest_bragg_peak_of_the_cations": 0.189, "mean_atom_of_the_channel_faces": {"bonds_to_insulator_anions": 2.312, "bonds_to_insulator_cations": 0.062, "bonds_along_the_face": 0.0, "share_with_under_four_bonds": 0.062}, "largest_force_left_ev_angstrom": 0.216, "quench_ps": 13.8, "structure_from_learned_potential": {"lattice_angstrom": [[12.219, 0.0, 0.0], [0.0, 12.219, 0.0], [0.0, 0.0, 35.135]], "sites_fractional": [["In", 0.0227, 0.0021, 0.4262], ["In", 0.2639, 0.2953, 0.4335], ["In", 0.9763, 0.4913, 0.4326], ["In", 0.3304, 0.7886, 0.4452], ["In", 0.505, 0.0183, 0.4308], ["In", 0.7339, 0.2266, 0.4522], ["In", 0.4916, 0.4856, 0.4394], ["In", 0.7758, 0.7787, 0.4096], ["As", 0.1224, 0.3913, 0.3901], ["As", 0.3801, 0.1511, 0.391], ["As", 0.1565, 0.8664, 0.3936], ["As", 0.3847, 0.631, 0.3946], ["As", 0.63, 0.3652, 0.3967], ["As", 0.8854, 0.1509, 0.3967], ["As", 0.6116, 0.8865, 0.383], ["As", 0.8855, 0.6213, 0.383], ["In", 0.0058, 0.2563, 0.3475], ["In", 0.258, 0.0089, 0.3492], ["In", 0.0176, 0.7623, 0.3468], ["In", 0.2558, 0.5114, 0.3482], ["In", 0.5093, 0.2593, 0.3464], ["In", 0.7623, 0.0171, 0.3508], ["In", 0.4981, 0.7461, 0.3453], ["In", 0.7425, 0.4936, 0.3478], ["As", 0.125, 0.125, 0.3043], ["As", 0.375, 0.375, 0.3043], ["As", 0.125, 0.625, 0.3043], ["As", 0.375, 0.875, 0.3043], ["As", 0.625, 0.125, 0.3043], ["As", 0.875, 0.375, 0.3043], ["As", 0.625, 0.625, 0.3043], ["As", 0.875, 0.875, 0.3043], ["In", 0.0, 0.0, 0.2608], ["In", 0.25, 0.25, 0.2608], ["In", 0.0, 0.5, 0.2608], ["In", 0.25, 0.75, 0.2608], ["In", 0.5, 0.0, 0.2608], ["In", 0.75, 0.25, 0.2608], ["In", 0.5, 0.5, 0.2608], ["In", 0.75, 0.75, 0.2608], ["As", 0.125, 0.375, 0.2174], ["As", 0.375, 0.125, 0.2174], ["As", 0.125, 0.875, 0.2174], ["As", 0.375, 0.625, 0.2174], ["As", 0.625, 0.375, 0.2174], ["As", 0.875, 0.125, 0.2174], ["As", 0.625, 0.875, 0.2174], ["As", 0.875, 0.625, 0.2174], ["In", 0.0, 0.25, 0.1739], ["In", 0.25, 0.0, 0.1739], ["In", 0.0, 0.75, 0.1739], ["In", 0.25, 0.5, 0.1739], ["In", 0.5, 0.25, 0.1739], ["In", 0.75, 0.0, 0.1739], ["In", 0.5, 0.75, 0.1739], ["In", 0.75, 0.5, 0.1739], ["As", 0.125, 0.125, 0.1304], ["As", 0.375, 0.375, 0.1304], ["As", 0.125, 0.625, 0.1304], ["As", 0.375, 0.875, 0.1304], ["As", 0.625, 0.125, 0.1304], ["As", 0.875, 0.375, 0.1304], ["As", 0.625, 0.625, 0.1304], ["As", 0.875, 0.875, 0.1304], ["In", 0.9952, 0.0093, 0.0863], ["In", 0.2381, 0.2578, 0.09], ["In", 0.9947, 0.504, 0.0883], ["In", 0.2604, 0.7428, 0.0878], ["In", 0.5014, 0.0023, 0.0865], ["In", 0.7474, 0.2484, 0.0874], ["In", 0.501, 0.5029, 0.0877], ["In", 0.7424, 0.7557, 0.0877], ["As", 0.1225, 0.3843, 0.047], ["As", 0.3726, 0.1446, 0.0503], ["As", 0.1367, 0.8813, 0.0466], ["As", 0.3939, 0.6361, 0.0431], ["As", 0.6213, 0.3738, 0.0448], ["As", 0.866, 0.1276, 0.0411], ["As", 0.6241, 0.8769, 0.0426], ["As", 0.8588, 0.62, 0.0452], ["In", 0.9777, 0.2822, 0.0058], ["In", 0.2784, 0.9999, 0.0083], ["In", 0.003, 0.7468, 0.0154], ["In", 0.2692, 0.4984, 0.007], ["In", 0.4678, 0.2857, 0.0019], ["In", 0.7655, 0.9775, 0.9974], ["In", 0.4871, 0.7798, 0.9908], ["In", 0.7397, 0.4895, 0.9987], ["O", 0.2808, 0.2553, 0.8238], ["Si", 0.6747, 0.5171, 0.9082], ["Si", 0.1463, 0.5673, 0.7715], ["O", 0.7941, 0.1229, 0.4999], ["Hf", 0.3248, 0.5204, 0.5147], ["O", 0.8807, 0.4093, 0.9743], ["O", 0.2372, 0.2451, 0.9023], ["Hf", 0.267, 0.07, 0.4899], ["Si", 0.7303, 0.5212, 0.7256], ["O", 0.6007, 0.1766, 0.5252], ["O", 0.1094, 0.9747, 0.4821], ["Si", 0.1169, 0.2104, 0.6891], ["Si", 0.8518, 0.5807, 0.5554], ["O", 0.1974, 0.1488, 0.6589], ["O", 0.4585, 0.0617, 0.562], ["O", 0.9938, 0.9392, 0.6423], ["O", 0.8474, 0.6745, 0.522], ["O", 0.2101, 0.9331, 0.6094], ["O", 0.9493, 0.1059, 0.889], ["Si", 0.4601, 0.9036, 0.8111], ["Si", 0.6864, 0.7576, 0.9175], ["O", 0.1145, 0.3458, 0.86], ["O", 0.8149, 0.5308, 0.7612], ["O", 0.0264, 0.5368, 0.755], ["O", 0.3041, 0.7213, 0.8281], ["O", 0.3382, 0.4424, 0.5634], ["Si", 0.7944, 0.0484, 0.7889], ["Si", 0.2944, 0.7376, 0.9223], ["Si", 0.0322, 0.3285, 0.8223], ["O", 0.883, 0.099, 0.76], ["Si", 0.4156, 0.7007, 0.8511], ["O", 0.5276, 0.9954, 0.9221], ["O", 0.7057, 0.1405, 0.803], ["O", 0.6644, 0.9658, 0.5168], ["O", 0.1528, 0.5486, 0.6113], ["Hf", 0.2587, 0.331, 0.7649], ["O", 0.7029, 0.64, 0.7078], ["Si", 0.926, 0.463, 0.7704], ["O", 0.7221, 0.5712, 0.4728], ["Si", 0.0823, 0.5971, 0.5764], ["O", 0.4553, 0.4392, 0.6281], ["O", 0.8448, 0.7926, 0.6493], ["O", 0.8816, 0.9592, 0.7038], ["O", 0.5091, 0.6093, 0.6754], ["O", 0.8058, 0.4873, 0.9066], ["O", 0.9197, 0.3509, 0.7455], ["Si", 0.4749, 0.1775, 0.5397], ["O", 0.5224, 0.2186, 0.8341], ["O", 0.4352, 0.9537, 0.9881], ["Si", 0.2313, 0.6313, 0.6363], ["Si", 0.7359, 0.6852, 0.4972], ["O", 0.4325, 0.4335, 0.7062], ["O", 0.3376, 0.7509, 0.965], ["O", 0.5242, 0.0594, 0.7246], ["O", 0.2781, 0.8531, 0.5463], ["Si", 0.2463, 0.3213, 0.863], ["O", 0.4362, 0.8703, 0.5959], ["O", 0.7839, 0.9997, 0.6414], ["O", 0.7275, 0.9516, 0.768], ["Si", 0.461, 0.1745, 0.725], ["Si", 0.5051, 0.6925, 0.509], ["O", 0.4797, 0.7716, 0.4746], ["Si", 0.656, 0.9904, 0.9085], ["O", 0.0669, 0.5738, 0.4707], ["O", 0.6202, 0.7699, 0.9565], ["O", 0.6723, 0.3587, 0.484], ["O", 0.3932, 0.6886, 0.8961], ["O", 0.1972, 0.2696, 0.719], ["O", 0.901, 0.8725, 0.9824], ["O", 0.1039, 0.7843, 0.8413], ["O", 0.3559, 0.9583, 0.4586], ["O", 0.0164, 0.7258, 0.9544], ["O", 0.3415, 0.0938, 0.9482], ["O", 0.0403, 0.1155, 0.7088], ["O", 0.501, 0.854, 0.7712], ["O", 0.6732, 0.8674, 0.8912], ["O", 0.3208, 0.2776, 0.6198], ["Si", 0.6118, 0.6918, 0.6794], ["O", 0.6661, 0.0832, 0.8749], ["Si", 0.6141, 0.1214, 0.8353], ["Si", 0.4626, 0.9999, 0.6024], ["Si", 0.9218, 0.817, 0.9406], ["O", 0.1625, 0.5918, 0.5374], ["O", 0.5899, 0.8138, 0.695], ["Si", 0.324, 0.1723, 0.6484], ["Si", 0.966, 0.0867, 0.8438], ["O", 0.7391, 0.0765, 0.5742], ["O", 0.3348, 0.419, 0.4707], ["Si", 0.8747, 0.9206, 0.6598], ["O", 0.5337, 0.0192, 0.8195], ["Hf", 0.7777, 0.9587, 0.4755], ["O", 0.4761, 0.5635, 0.496], ["Si", 0.092, 0.6148, 0.9465], ["Si", 0.9104, 0.4393, 0.929], ["O", 0.9742, 0.2112, 0.8266], ["O", 0.0494, 0.7215, 0.5854], ["O", 0.9426, 0.4249, 0.8147], ["Si", 0.5125, 0.3982, 0.7416], ["Si", 0.0367, 0.8978, 0.5109], ["O", 0.3069, 0.558, 0.663], ["Hf", 0.3844, 0.1227, 0.8179], ["O", 0.8179, 0.7483, 0.9269], ["O", 0.7393, 0.7889, 0.4692], ["O", 0.6292, 0.6966, 0.5245], ["O", 0.6583, 0.645, 0.895], ["O", 0.2987, 0.7036, 0.6043], ["O", 0.1292, 0.5878, 0.9893], ["O", 0.6182, 0.4744, 0.7446], ["Si", 0.6972, 0.0883, 0.5306], ["O", 0.8714, 0.4103, 0.468], ["O", 0.8377, 0.1741, 0.693], ["O", 0.0716, 0.7718, 0.5012], ["Si", 0.47, 0.0516, 0.9581], ["Si", 0.9125, 0.0852, 0.7158], ["O", 0.3447, 0.9666, 0.807], ["Si", 0.2018, 0.953, 0.5644], ["O", 0.8084, 0.6442, 0.5928], ["O", 0.1139, 0.3304, 0.7869], ["O", 0.0739, 0.9226, 0.5549], ["Hf", 0.5988, 0.9223, 0.7359], ["O", 0.2608, 0.6643, 0.4834], ["Si", 0.28, 0.1143, 0.9078], ["Si", 0.7605, 0.7483, 0.6159], ["Si", 0.7636, 0.4508, 0.491], ["Si", 0.3955, 0.3621, 0.5954], ["O", 0.5849, 0.0008, 0.6193], ["Hf", 0.1134, 0.9083, 0.8777], ["O", 0.1946, 0.645, 0.9199], ["O", 0.4697, 0.2822, 0.5685], ["O", 0.0784, 0.0203, 0.8376], ["Si", 0.1778, 0.7025, 0.8173], ["Si", 0.3595, 0.7834, 0.5744], ["O", 0.1671, 0.701, 0.7699], ["O", 0.7393, 0.0147, 0.9423], ["O", 0.1581, 0.7215, 0.6582], ["O", 0.0548, 0.1896, 0.9665], ["Si", 0.4286, 0.5073, 0.6676], ["O", 0.3925, 0.1735, 0.5036], ["O", 0.867, 0.9174, 0.427], ["O", 0.7312, 0.8558, 0.5901], ["O", 0.4735, 0.5908, 0.8352], ["O", 0.2458, 0.8496, 0.9046], ["O", 0.5365, 0.1542, 0.9736], ["O", 0.4453, 0.3998, 0.7821], ["O", 0.147, 0.5695, 0.8191], ["O", 0.9103, 0.9213, 0.5056], ["O", 0.9817, 0.8851, 0.9082], ["O", 0.356, 0.0914, 0.8725], ["O", 0.1846, 0.1737, 0.4611], ["Hf", 0.0944, 0.8311, 0.6237], ["O", 0.6409, 0.5015, 0.9524], ["O", 0.3978, 0.198, 0.6856], ["O", 0.6036, 0.4435, 0.878], ["Hf", 0.8877, 0.3244, 0.6934], ["O", 0.3803, 0.0644, 0.6301], ["O", 0.5485, 0.2732, 0.7319], ["Hf", 0.4827, 0.4345, 0.8407], ["O", 0.9726, 0.5324, 0.5646], ["O", 0.4825, 0.8144, 0.8435], ["O", 0.0116, 0.5263, 0.9275], ["O", 0.3412, 0.4109, 0.8667], ["Si", 0.1312, 0.6572, 0.4959], ["O", 0.1617, 0.0579, 0.9088], ["O", 0.7763, 0.4435, 0.6917], ["O", 0.2304, 0.0663, 0.5452], ["O", 0.6526, 0.7022, 0.6359], ["O", 0.6631, 0.0666, 0.4446], ["Hf", 0.0531, 0.2046, 0.913], ["O", 0.0337, 0.3002, 0.6705], ["O", 0.3744, 0.1846, 0.7611], ["O", 0.8647, 0.0171, 0.8261], ["O", 0.9514, 0.3284, 0.9105], ["O", 0.4218, 0.6969, 0.5459], ["O", 0.7832, 0.4794, 0.5368], ["Si", 0.7085, 0.9818, 0.6045], ["O", 0.355, 0.3837, 0.9787], ["O", 0.2402, 0.4891, 0.7546]]}, "structure_after_r2scan": {"lattice_angstrom": [[12.219, 0.0, 0.0], [0.0, 12.219, 0.0], [0.0, 0.0, 35.135]], "sites_fractional": [["In", 0.002, 0.9859, 0.4188], ["In", 0.2605, 0.2854, 0.4363], ["In", 0.9705, 0.4758, 0.4335], ["In", 0.324, 0.7843, 0.4459], ["In", 0.5069, 0.0153, 0.4267], ["In", 0.7336, 0.2382, 0.4488], ["In", 0.5036, 0.4591, 0.4442], ["In", 0.7547, 0.7603, 0.4078], ["As", 0.1239, 0.3861, 0.3915], ["As", 0.3748, 0.1482, 0.3904], ["As", 0.1501, 0.8578, 0.3925], ["As", 0.388, 0.6184, 0.3984], ["As", 0.6282, 0.3595, 0.3932], ["As", 0.8835, 0.1529, 0.3953], ["As", 0.6012, 0.8778, 0.3797], ["As", 0.8846, 0.6141, 0.3848], ["In", 0.008, 0.2566, 0.3471], ["In", 0.2531, 0.0041, 0.3494], ["In", 0.0112, 0.7566, 0.3462], ["In", 0.2565, 0.5115, 0.3499], ["In", 0.5039, 0.2532, 0.345], ["In", 0.7628, 0.0095, 0.3533], ["In", 0.4844, 0.7334, 0.3454], ["In", 0.7428, 0.4926, 0.3473], ["As", 0.125, 0.125, 0.3043], ["As", 0.375, 0.375, 0.3043], ["As", 0.125, 0.625, 0.3043], ["As", 0.375, 0.875, 0.3043], ["As", 0.625, 0.125, 0.3043], ["As", 0.875, 0.375, 0.3043], ["As", 0.625, 0.625, 0.3043], ["As", 0.875, 0.875, 0.3043], ["In", 0.0, 0.0, 0.2608], ["In", 0.25, 0.25, 0.2608], ["In", 0.0, 0.5, 0.2608], ["In", 0.25, 0.75, 0.2608], ["In", 0.5, 0.0, 0.2608], ["In", 0.75, 0.25, 0.2608], ["In", 0.5, 0.5, 0.2608], ["In", 0.75, 0.75, 0.2608], ["As", 0.125, 0.375, 0.2174], ["As", 0.375, 0.125, 0.2174], ["As", 0.125, 0.875, 0.2174], ["As", 0.375, 0.625, 0.2174], ["As", 0.625, 0.375, 0.2174], ["As", 0.875, 0.125, 0.2174], ["As", 0.625, 0.875, 0.2174], ["As", 0.875, 0.625, 0.2174], ["In", 0.0, 0.25, 0.1739], ["In", 0.25, 0.0, 0.1739], ["In", 0.0, 0.75, 0.1739], ["In", 0.25, 0.5, 0.1739], ["In", 0.5, 0.25, 0.1739], ["In", 0.75, 0.0, 0.1739], ["In", 0.5, 0.75, 0.1739], ["In", 0.75, 0.5, 0.1739], ["As", 0.125, 0.125, 0.1304], ["As", 0.375, 0.375, 0.1304], ["As", 0.125, 0.625, 0.1304], ["As", 0.375, 0.875, 0.1304], ["As", 0.625, 0.125, 0.1304], ["As", 0.875, 0.375, 0.1304], ["As", 0.625, 0.625, 0.1304], ["As", 0.875, 0.875, 0.1304], ["In", 0.9941, 0.0079, 0.0863], ["In", 0.2395, 0.2567, 0.0896], ["In", 0.9944, 0.5032, 0.0873], ["In", 0.2582, 0.7441, 0.0873], ["In", 0.5034, 0.0004, 0.0856], ["In", 0.7462, 0.2483, 0.0869], ["In", 0.5006, 0.5033, 0.0867], ["In", 0.7419, 0.7545, 0.0861], ["As", 0.1187, 0.378, 0.0457], ["As", 0.3738, 0.1434, 0.0491], ["As", 0.1306, 0.8779, 0.0451], ["As", 0.3889, 0.6347, 0.042], ["As", 0.6176, 0.3696, 0.0434], ["As", 0.8597, 0.1201, 0.0408], ["As", 0.6179, 0.8706, 0.0398], ["As", 0.8566, 0.615, 0.0426], ["In", 0.9754, 0.27, 0.0055], ["In", 0.2689, 0.0021, 0.0087], ["In", 0.0043, 0.7381, 0.0124], ["In", 0.2644, 0.494, 0.0069], ["In", 0.4658, 0.282, 0.9985], ["In", 0.7658, 0.9668, 0.9955], ["In", 0.4733, 0.7766, 0.988], ["In", 0.7408, 0.4786, 0.9961], ["O", 0.2634, 0.2223, 0.8171], ["Si", 0.6742, 0.4931, 0.9058], ["Si", 0.1472, 0.5368, 0.7708], ["O", 0.8, 0.1237, 0.4951], ["Hf", 0.3281, 0.5103, 0.5152], ["O", 0.8795, 0.3912, 0.972], ["O", 0.2064, 0.22, 0.8933], ["Hf", 0.2762, 0.0564, 0.4897], ["Si", 0.7351, 0.4965, 0.7107], ["O", 0.609, 0.1727, 0.5213], ["O", 0.158, 0.9373, 0.4781], ["Si", 0.0981, 0.178, 0.6772], ["Si", 0.8459, 0.576, 0.5542], ["O", 0.189, 0.1124, 0.6519], ["O", 0.4787, 0.0444, 0.5585], ["O", 0.989, 0.8869, 0.6549], ["O", 0.8441, 0.6764, 0.5234], ["O", 0.1882, 0.9151, 0.6073], ["O", 0.9219, 0.0775, 0.8904], ["Si", 0.4551, 0.8769, 0.8081], ["Si", 0.6756, 0.7354, 0.917], ["O", 0.1056, 0.3389, 0.8443], ["O", 0.8235, 0.5112, 0.7449], ["O", 0.0368, 0.5131, 0.747], ["O", 0.296, 0.6912, 0.8294], ["O", 0.3403, 0.4245, 0.5632], ["Si", 0.7812, 0.0331, 0.7855], ["Si", 0.2863, 0.7244, 0.9197], ["Si", 0.0131, 0.2943, 0.8136], ["O", 0.8655, 0.0892, 0.7558], ["Si", 0.4101, 0.6763, 0.8511], ["O", 0.5143, 0.982, 0.9199], ["O", 0.6928, 0.1234, 0.8012], ["O", 0.6782, 0.9609, 0.5093], ["O", 0.147, 0.5297, 0.6102], ["Hf", 0.2236, 0.2761, 0.7579], ["O", 0.6931, 0.6153, 0.6974], ["Si", 0.9303, 0.4387, 0.7552], ["O", 0.7244, 0.5798, 0.4711], ["Si", 0.0786, 0.588, 0.5766], ["O", 0.4558, 0.4057, 0.6286], ["O", 0.809, 0.7766, 0.6496], ["O", 0.8409, 0.9496, 0.701], ["O", 0.4939, 0.5857, 0.6718], ["O", 0.8063, 0.4639, 0.9039], ["O", 0.9312, 0.3359, 0.7259], ["Si", 0.485, 0.1642, 0.5379], ["O", 0.5066, 0.1904, 0.833], ["O", 0.421, 0.9516, 0.9855], ["Si", 0.2318, 0.6002, 0.6369], ["Si", 0.7366, 0.6926, 0.4968], ["O", 0.4315, 0.4078, 0.7069], ["O", 0.323, 0.7477, 0.9627], ["O", 0.5037, 0.0276, 0.7206], ["O", 0.2605, 0.8155, 0.5487], ["Si", 0.2283, 0.2975, 0.8542], ["O", 0.4329, 0.8528, 0.5917], ["O", 0.8053, 0.9842, 0.6308], ["O", 0.7135, 0.9362, 0.7651], ["Si", 0.4453, 0.1453, 0.7206], ["Si", 0.5024, 0.6822, 0.5096], ["O", 0.468, 0.7651, 0.4778], ["Si", 0.643, 0.9705, 0.9071], ["O", 0.0572, 0.5415, 0.4767], ["O", 0.6067, 0.7427, 0.9556], ["O", 0.6429, 0.378, 0.4809], ["O", 0.3901, 0.6736, 0.8964], ["O", 0.171, 0.2466, 0.7071], ["O", 0.9013, 0.8657, 0.9775], ["O", 0.1032, 0.78, 0.8297], ["O", 0.3684, 0.9539, 0.4558], ["O", 0.0085, 0.7113, 0.9516], ["O", 0.3313, 0.0922, 0.9424], ["O", 0.0141, 0.0926, 0.6993], ["O", 0.4988, 0.8271, 0.7686], ["O", 0.6582, 0.8459, 0.8913], ["O", 0.3126, 0.2523, 0.6152], ["Si", 0.5952, 0.6701, 0.6729], ["O", 0.6565, 0.0596, 0.8725], ["Si", 0.6025, 0.0973, 0.8333], ["Si", 0.4685, 0.9802, 0.5983], ["Si", 0.9142, 0.8008, 0.9369], ["O", 0.16, 0.5872, 0.5387], ["O", 0.5747, 0.7884, 0.6916], ["Si", 0.3153, 0.145, 0.6427], ["Si", 0.9422, 0.0687, 0.8449], ["O", 0.7385, 0.064, 0.5691], ["O", 0.3422, 0.4062, 0.4725], ["Si", 0.8598, 0.8964, 0.6593], ["O", 0.5251, 0.9937, 0.8172], ["Hf", 0.7798, 0.9676, 0.4648], ["O", 0.48, 0.5532, 0.4967], ["Si", 0.0865, 0.6018, 0.9449], ["Si", 0.9118, 0.4195, 0.9268], ["O", 0.9412, 0.1974, 0.8316], ["O", 0.0498, 0.7112, 0.5899], ["O", 0.9341, 0.3925, 0.7986], ["Si", 0.5232, 0.3671, 0.7383], ["Si", 0.0544, 0.8846, 0.4994], ["O", 0.2985, 0.5133, 0.6614], ["Hf", 0.3733, 0.0951, 0.8145], ["O", 0.8065, 0.7321, 0.9275], ["O", 0.7499, 0.7935, 0.4681], ["O", 0.6276, 0.6973, 0.5235], ["O", 0.656, 0.6218, 0.8937], ["O", 0.3034, 0.6802, 0.6081], ["O", 0.1231, 0.5831, 0.9885], ["O", 0.636, 0.4271, 0.7289], ["Si", 0.7048, 0.0828, 0.5251], ["O", 0.8459, 0.3951, 0.4647], ["O", 0.8125, 0.1624, 0.6878], ["O", 0.0618, 0.7515, 0.4943], ["Si", 0.4565, 0.0465, 0.9543], ["Si", 0.8858, 0.0735, 0.7109], ["O", 0.3389, 0.9381, 0.8027], ["Si", 0.189, 0.9256, 0.5616], ["O", 0.7969, 0.6283, 0.5927], ["O", 0.0801, 0.2477, 0.7777], ["O", 0.0647, 0.9107, 0.5447], ["Hf", 0.5896, 0.8977, 0.732], ["O", 0.2541, 0.6423, 0.4813], ["Si", 0.2614, 0.095, 0.9033], ["Si", 0.7399, 0.7333, 0.6124], ["Si", 0.7477, 0.4554, 0.4886], ["Si", 0.3943, 0.3387, 0.5939], ["O", 0.5906, 0.9789, 0.6169], ["Hf", 0.1043, 0.8883, 0.8718], ["O", 0.189, 0.6297, 0.9182], ["O", 0.4764, 0.2625, 0.569], ["O", 0.062, 0.0157, 0.8383], ["Si", 0.1755, 0.6836, 0.8123], ["Si", 0.3536, 0.7589, 0.5752], ["O", 0.1887, 0.6643, 0.7652], ["O", 0.7252, 0.9972, 0.941], ["O", 0.1665, 0.6871, 0.6629], ["O", 0.042, 0.162, 0.9678], ["Si", 0.424, 0.4749, 0.6671], ["O", 0.4002, 0.1635, 0.5032], ["O", 0.838, 0.913, 0.4117], ["O", 0.7266, 0.8393, 0.5845], ["O", 0.4672, 0.5654, 0.8366], ["O", 0.2357, 0.8297, 0.8982], ["O", 0.5251, 0.1487, 0.9689], ["O", 0.4873, 0.3841, 0.7822], ["O", 0.1248, 0.5582, 0.8167], ["O", 0.9453, 0.9359, 0.4794], ["O", 0.9723, 0.8557, 0.9009], ["O", 0.3322, 0.0633, 0.8674], ["O", 0.1866, 0.1674, 0.4668], ["Hf", 0.1014, 0.803, 0.6317], ["O", 0.6409, 0.4749, 0.9499], ["O", 0.3825, 0.1724, 0.6815], ["O", 0.6036, 0.4179, 0.8759], ["Hf", 0.8803, 0.3018, 0.6763], ["O", 0.3808, 0.0419, 0.6248], ["O", 0.5371, 0.2372, 0.7293], ["Hf", 0.4816, 0.4086, 0.8389], ["O", 0.9665, 0.5286, 0.564], ["O", 0.476, 0.7888, 0.8409], ["O", 0.009, 0.5106, 0.9266], ["O", 0.3325, 0.3753, 0.8602], ["Si", 0.126, 0.637, 0.4949], ["O", 0.1479, 0.0308, 0.9094], ["O", 0.7848, 0.4322, 0.6741], ["O", 0.2444, 0.033, 0.545], ["O", 0.6249, 0.6891, 0.6284], ["O", 0.6646, 0.0739, 0.4399], ["Hf", 0.0346, 0.1685, 0.9142], ["O", 0.0205, 0.2597, 0.6525], ["O", 0.3554, 0.1555, 0.756], ["O", 0.8515, 0.997, 0.8223], ["O", 0.9631, 0.3109, 0.9091], ["O", 0.4173, 0.6733, 0.5465], ["O", 0.7777, 0.4772, 0.5338], ["Si", 0.7128, 0.9667, 0.5988], ["O", 0.349, 0.3799, 0.9776], ["O", 0.2304, 0.4353, 0.7637]]}, "definitions": "The barrier for holes is the channel's valence edge less the insulator's, and that for electrons is the insulator's conduction edge less the channel's. By our own rule, the glass's valence edge passes over one filled level for every 20 anions, which in oxides usually puts it 0.2 to 0.7 eV under the highest, and with nitrogen can put it further. Its conduction edge passes over up to as many empty levels that are spread over fewer than ten atoms.", "run_times": ["r²SCAN and HSE06 on the channel's crystal in our DFT code (8 atoms): 52 s on 16 vCPUs (AMD EPYC).", "melt, quench and vibrations of the glass with PET-MAD, 6 runs (105 atoms): 878 to 936 s each on 4 vCPUs (Intel Xeon).", "r²SCAN relaxation of the glass in our DFT code, 6 runs (105 atoms): 92 to 231 s each on 16 vCPUs (AMD EPYC, Intel Xeon).", "levels of the glass in our DFT code, once with HSE06 and twice with dielectric-dependent PBE0, 6 runs (105 atoms): 227 to 608 s each on 16 vCPUs (AMD EPYC, Intel Xeon).", "melt and quench of the insulator on the channel with PET-MAD, 10 runs (265 atoms): 1,218 to 4,780 s each on 16 vCPUs (AMD EPYC).", "r²SCAN relaxation of the stack in our DFT code, 10 runs (265 atoms): 267 to 689 s each on 16 vCPUs (AMD EPYC, Intel Xeon)."]}